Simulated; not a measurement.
{"formula": "RbTl2PuCl6", "space_group": "P2_1/c", "property": "electric field gradients and quadrupole couplings", "method": {"name": "r²SCAN+U (U = 1 eV on Pu)", "program": "dft", "known_error": "In our tests on 74 crystals, none a known magnet or with a U, 83 quadrupole couplings lay typically 10% from the measured ones, but small ones can be far off, and in four salts with nearly degenerate d orbitals Fe's Mössbauer splittings were mostly 1.6 to 3 times too large."}, "notes": ["The gradients are for atoms at rest. Vzz is the tensor's principal value of largest size. A coupling is the size of eQVzz/h, for the isotope's tabulated quadrupole moment Q (Stone, IAEA, INDC(NDS)-0833, 2021). A site's number counts its element's sites in the structure's order.", "Spin–orbit coupling is left out, which can move the gradients at and beside Tl and Pu. In our tests it moved some heavy elements' by next to nothing, and Bi's in Bi₂Se₃ by over half.", "We haven't compared a gradient at Tl with measurement, so the known error doesn't cover it.", "The gradients are those of the magnetic state, whose order, uneven filling of the orbitals or slight distortion can give a site a gradient or an asymmetry that the structure's symmetry forbids. Where it makes a site's atoms differ, the largest is given. An NQR line leaves out the hyperfine field of that order, which would split it.", "The remaining notes are on the crystal's structure and ground state.", "With spin–orbit coupling a gap in r²SCAN+U is usually too narrow, so it needn't be nearer the real one than the gap without.", "r²SCAN+U can choose the wrong magnetic order, or give one to a crystal that really has none."], "caution": "Some of these results are doubtful; see the notes after them.", "structure": {"cell": {"a": 7.477, "b": 8.416, "c": 12.675, "beta": 121.66}, "sites": [["Rb", "2a", 0, 0, 0], ["Tl", "4e", 0.2032, 0.0708, 0.7313], ["Pu", "2d", 0.5, 0, 0.5], ["Cl", "4e", 0.1531, 0.1591, 0.4619], ["Cl", "4e", 0.2491, 0.7337, 0.4083], ["Cl", "4e", 0.4151, 0.0808, 0.2698]], "relaxed_in": "r²SCAN+U (U = 1 eV on Pu)", "starting_structure": "a calculated one from the Alexandria database"}, "values": {"sites": {"Rb": {"Vzz_1e21_V_per_m2": -2.62, "asymmetry": 0.77, "isotope": "87Rb", "quadrupole_coupling_size_MHz": 8.45, "highest_NQR_line_MHz": 4.62}, "Tl": {"Vzz_1e21_V_per_m2": 4.38, "asymmetry": 0.13}, "Pu": {"Vzz_1e21_V_per_m2": null}, "Cl1": {"Vzz_1e21_V_per_m2": 2.06, "asymmetry": 0.49, "Vzz_axis": "towards a neighbouring Pu", "isotope": "35Cl", "quadrupole_coupling_size_MHz": 4.07, "highest_NQR_line_MHz": 2.12}, "Cl2": {"Vzz_1e21_V_per_m2": 2.69, "asymmetry": 0.83, "Vzz_axis": "towards a neighbouring Pu", "isotope": "35Cl", "quadrupole_coupling_size_MHz": 5.31, "highest_NQR_line_MHz": 2.94}, "Cl3": {"Vzz_1e21_V_per_m2": -3.21, "asymmetry": 0.29, "Vzz_axis": "at 88° to its shortest bond (to Pu)", "isotope": "35Cl", "quadrupole_coupling_size_MHz": 6.34, "highest_NQR_line_MHz": 3.22}}}, "ground_state": {"method": "r²SCAN+U", "program": "dft", "energy_above_hull_meV_per_atom": 27, "magnetic_order": "ferromagnetic", "kind_of_order_is_decided_in_this_method": false}, "notes_on_the_results": {"notes": ["In 10²¹ V/m², Vzz comes out as +8.97 (asymmetry 0.16) at Pu. That isn't given as a value, since the f shell may be partly filled, and this calculation can't be relied on for which of its orbitals are filled.", "By Löwdin's projections, Cl1's p orbital along the axis of Vzz holds 1.80 electrons, and the two across it 1.83 each on average; Cl2's p orbital along the axis of Vzz holds 1.80 electrons, and the two across it 1.85 each on average; Cl3's p orbital along the axis of Vzz holds 1.88 electrons, and the two across it 1.80 each on average. These counts move charge from anions to cations, so they compare only between sites with like neighbours, and to about 0.03 electron. In our tests an imbalance of under 0.2 electron followed the gradient poorly.", "Where the asymmetry is near 1, Vzz's sign and axis say little.", "The remaining notes are on the crystal's structure and ground state.", "The ground state's moments on plutonium are the spins alone, without the orbital moments that spin–orbit coupling brings. The real moments on plutonium, and their order, may be quite different, or they may vanish.", "The magnetic order is undecided, since the lowest states are too close to rank with confidence. The spins lie 7.5 Å or more apart and hardly couple, so they would be paramagnetic at all but the lowest temperatures.", "The electrons with a U may settle in several states, and this is the lowest that a search found in this cell."]}, "run_times": {"this_property": ["r²SCAN+U single point with electric field gradients (20 atoms, 72 k-points, spin-polarised): 95 s on 16 vCPUs (Intel Xeon).", "r²SCAN+U single point (20 atoms, 72 k-points, spin-polarised): 2.5 min on 16 vCPUs (Intel Xeon).", "Together these used 65 vCPU-minutes."]}}